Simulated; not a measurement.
{"formula": "SrCaCdP2", "space_group": "Cmc2_1", "property": "lattice thermal conductivity", "of": {"temperature_K": 300}, "method": {"name": "the phonons' Boltzmann equation with three-phonon, four-phonon and isotope scattering, and wave-like tunnelling between branches, on forces from r²SCAN+rVV10", "program": "The DFT code, phono3py 4.13 and FourPhonon 1.3, with our own scripts for the force constants", "known_error": "In our test of r²SCAN near 300 K on 44 crystals that are bonded in three dimensions, it lay typically 13% above single crystals' measured values and 50% above polycrystals', and one in ten was off by a factor of 2."}, "notes": ["The crystal is taken as perfectly ordered, and any mixing of its elements on one kind of site, as in a solid solution, would usually lower the conductivity, and greatly if their masses differ widely.", "The conductivity is a mean over directions, for the perfect lattice as it is at 0 K, whether or not that survives to this temperature.", "The force constants were fitted to the forces in 142 randomly displaced supercells, with Born charges found by perturbation theory with r²SCAN.", "The strongest bonds set the cubic forces' share, which says little of a loosely held atom.", "The carriers' medians are weighted by the heat that each mode carries, and that of the free path needn't be the product of the other two. These medians follow whichever modes still carry the heat, so more scattering can raise them.", "Branches are counted from the lowest at each wavevector.", "The phonons' mesh has 810 wavevectors, and a listed mode's share of the heat is that of all its equivalent wavevectors together. The modes nearest Γ also stand for the longer waves that the mesh misses, so their shares, and those of the lowest frequencies, depend on the mesh.", "Tunnelling between branches is in the conductivity, and is left out of the shares of the heat and of the medians.", "Wavevectors q are in the reciprocal axes of the conventional cell. After ≡ comes the shortest equivalent one.", "The remaining notes are on the crystal's structure and ground state.", "The gap in r²SCAN+rVV10 is typically 20 to 30% too narrow, by our tests."], "values": {"conductivity_W_per_m_K": 2.7, "conductivity_by_axis_W_per_m_K": {"a": 3.7, "b": 2.1, "c": 2.3}, "isotopically_pure_conductivity_W_per_m_K": 2.7, "conductivity_in_100_nm_grains_W_per_m_K": 1.8, "conductivity_by_axis_within_one_100_nm_grain_W_per_m_K": {"a": 2.5, "b": 1.3, "c": 1.5}, "frequency_below_which_heat_is_carried_in_100_nm_grains_cm-1": {"50%": 52, "90%": 168}, "percent_of_heat_by_the_lowest_three_branches_in_100_nm_grains": 69, "lattice_thermal_diffusivity_mm2_per_s": 1.7, "isochoric_heat_capacity_MJ_per_m3_K": 1.57, "heat_carriers": {"median_free_path_nm": 50, "median_speed_km_per_s": 2.6, "median_lifetime_ps": 15, "percent_of_heat_capacity_that_carries_half_the_heat": 0.52}, "frequency_below_which_heat_is_carried_cm-1": {"50%": 44, "90%": 119}, "percent_of_heat_by_frequency_cm-1": {"0 to 20": 12, "20 to 40": 37, "40 to 60": 22, "60 to 80": 14, "80 to 100": 4, "100 to 120": 2, "120 to 140": 1, "140 to 160": 2, "160 to 180": 2, "180 to 200": 1, "over 200": 4}, "percent_of_heat_by_branch": {"1": 24, "2": 27, "3": 29, "4": 3, "5": 2, "6": 2, "7 to 30": 13}, "modes_that_carry_the_most_heat": [{"branch": 3, "at": "q = (1/15, 0, 0)", "equivalent_wavevectors": 2, "frequency_cm-1": 29, "speed_km_per_s": 5.4, "lifetime_ps": 56, "percent_of_heat": 4.2}, {"branch": 3, "at": "q = (1/15, 1/3, 1/9)", "equivalent_wavevectors": 8, "frequency_cm-1": 50, "speed_km_per_s": 4.7, "lifetime_ps": 14, "percent_of_heat": 3.0}, {"branch": 3, "at": "q = (1/15, 0, 1/9)", "equivalent_wavevectors": 4, "frequency_cm-1": 37, "speed_km_per_s": 4.9, "lifetime_ps": 25, "percent_of_heat": 2.9}, {"branch": 3, "at": "q = (0, 0, 1/9)", "equivalent_wavevectors": 2, "frequency_cm-1": 21, "speed_km_per_s": 3.6, "lifetime_ps": 80, "percent_of_heat": 2.8}, {"branch": 2, "at": "q = (1/15, 1/3, 1/9)", "equivalent_wavevectors": 8, "frequency_cm-1": 29, "speed_km_per_s": 2.8, "lifetime_ps": 37, "percent_of_heat": 2.7}, {"branch": 2, "at": "q = (1/15, 1/3, 0)", "equivalent_wavevectors": 4, "frequency_cm-1": 24, "speed_km_per_s": 2.8, "lifetime_ps": 56, "percent_of_heat": 2.4}, {"branch": 1, "at": "q = (0, 0, 1/9)", "equivalent_wavevectors": 2, "frequency_cm-1": 15, "speed_km_per_s": 2.7, "lifetime_ps": 120, "percent_of_heat": 2.4}, {"branch": 3, "at": "q = (0, 1/3, 1/9)", "equivalent_wavevectors": 4, "frequency_cm-1": 40, "speed_km_per_s": 4.5, "lifetime_ps": 21, "percent_of_heat": 2.3}], "heat_capacity_weighted_anharmonic_linewidth_percent_of_frequency": 2.1, "cubic_forces_at_classical_thermal_displacements_percent_of_harmonic": 18, "four_phonon_percent_of_heat_carrying_phonons_scattering": 8, "tunnelling_percent_of_conductivity": 5}, "structure": {"cell": {"a": 4.261, "b": 16.731, "c": 6.913}, "sites": [["Sr", "4a", 0, 0.199, 0], ["Ca", "4a", 0, 0.0296, 0.3184], ["Cd", "4a", 0, 0.4023, 0.1529], ["P", "4a", 0, 0.1727, 0.5435], ["P", "4a", 0, 0.4416, 0.5287]], "relaxed_in": "r²SCAN+rVV10", "starting_structure": "a calculated one, made by putting other elements into a structure from the Materials Project or the Crystallography Open Database and relaxing it with the learned potential PET-OMat"}, "ground_state": {"method": "r²SCAN+rVV10", "program": "dft", "energy_above_hull_meV_per_atom": 0, "magnetic_order": "none"}, "notes_on_the_results": {"notes": ["The conductivity would be 10% higher without four-phonon scattering, and unchanged in the relaxation-time approximation.", "Our own correction for the longest sound waves, which phono3py's mesh samples poorly, gives 15% of the conductivity.", "The grains' walls are taken to scatter every phonon. The conductivity in grains includes 0.14 W/(m K) of tunnelling, which was calculated again with the walls' scattering added to the modes' widths. The values by axis within one grain include tunnelling.", "Tunnelling isn't calculated again for the mean values without four-phonon scattering and with one isotope of each element, but is held at 0.14 W/(m K).", "By the fitted force constants, the lowest optical mode at Γ is 74 cm⁻¹, with 59% of its kinetic energy on Sr and 31% on Cd; and the lowest mode of the waves that double the cell, at q = (1, 0, 1/2) ≡ (0, 1, 1/2), is 42 cm⁻¹, with 48% of its kinetic energy on Sr, 33% on Cd and 13% on P. A mode can be low because its atoms are heavy, so these shares needn't show which atom is held most loosely.", "A separate calculation of its harmonic spectrum, by frozen waves, found no imaginary mode at its own wavevectors."]}, "run_times": {"this_property": ["Drawing of randomly displaced supercells: 1 s on 4 vCPUs (AMD EPYC).", "r²SCAN+rVV10 single point, 116 runs: from 5 s (40 atoms, 6 k-points) to 72 s (50 atoms, 24 k-points) on 16 vCPUs, summing to 29 min.", "r²SCAN+rVV10 single point, 30 runs (30 atoms): from 20 s to 36 s (both of those: 2×2×2 k-mesh) on 4 vCPUs (Intel Xeon), summing to 14 min.", "r²SCAN DFPT permittivity and Born charges with their ground state (10 atoms, 60 k-points, 200-point k-mesh for the density and further k-points of its own for the field's response): 2.2 min on 16 vCPUs (Intel Xeon).", "phono3py and FourPhonon, phonon Boltzmann transport with three-phonon scattering and randomly sampled four-phonon processes, after a fit of force constants to given forces (10 atoms, 810 three-phonon q-points): 2.7 min on 16 vCPUs (AMD EPYC).", "Together these used 10 vCPU-hours."]}}